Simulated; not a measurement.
{"formula": "CrI3", "space_group": "R-3", "property": "refractive index and optical absorption", "method": {"name": "r²SCAN+U+rVV10 by independent particles, moved to HSE06's gap, without excitons, local fields, phonons or spin–orbit coupling", "program": "dft", "known_error": "We have no test on magnets, and in our tests on 54 other crystals with direct gaps over 1.2 eV, it missed the refractive index measured below the gap by 3% on average."}, "notes": ["In a magnet one shift for all transitions is crude, and those within an ion's own shell, which colour many such crystals, are missing. Local fields would lower the index and the absorption most for light polarised perpendicular to its layers. In our tests on four layered semiconductors, that index less the one within the layers was 0.2 to 0.6 too high, so a large birefringence may be half the real one, and a small one many times too small or of the wrong sign. If p, d or f levels of I form a band edge, spin–orbit coupling mixes them, which can brighten a weak or forbidden transition, though not one that parity forbids.", "The onsets share the error of HSE06's gap. In our tests on 44 magnetic insulators of 3d metals, HSE06 missed the measured gap, mostly an edge of absorption, by 0.7 eV on average, and was usually too wide.", "Coordinates of k are in the reciprocal axes of the conventional cell.", "The remaining notes are on the crystal's structure and ground state.", "In our tests on five chlorides and bromides, the gap in r²SCAN with a U was up to 1.5 eV too narrow.", "With spin–orbit coupling a gap in r²SCAN+U+rVV10 is usually too narrow, so it needn't be nearer the real one than the gap without.", "r²SCAN+U+rVV10 can choose the wrong magnetic order, or give one to a crystal that really has none."], "caution": "Some of these results are doubtful; see the notes after them.", "values": {"refractive_index_at_long_wavelengths": 2.54, "electronic_permittivity": 6.44, "refractive_index_at_589_nm": 3.44, "refractive_index_at_589_nm_by_polarisation": {"across c": 3.54, "along c": 3.23}, "birefringence_at_long_wavelengths": 0.119, "birefringence_at_589_nm": 0.307, "abbe_number": null, "onset_of_direct_absorption_at_1_per_μm_eV": 2.03, "onset_above_band_gap_eV": 0.22, "onset_of_direct_absorption_at_10_per_μm_eV": 2.22, "direct_absorption_at_589_nm_per_μm": 5.3, "efficiency_of_an_ideal_solar_cell_0.5_μm_thick_by_direct_absorption_percent": 19.7}, "structure": {"cell": {"a": 6.914, "c": 19.917}, "sites": [["Cr", "6c", 0, 0, 0.1663], ["I", "18f", 0.0014, 0.3518, 0.4212]], "relaxed_in": "r²SCAN+U+rVV10 (U = 1 eV on Cr)", "starting_structure": "a calculated one from the Open Quantum Materials Database"}, "ground_state": {"method": "r²SCAN+U+rVV10", "program": "dft", "energy_above_hull_meV_per_atom": 0, "magnetic_order": "ferromagnetic"}, "notes_on_the_results": {"notes": ["Every transition is moved up by 0.63 eV, which makes the least direct gap 1.95 eV, as in HSE06. The band gap in HSE06 is 1.81 eV, and without phonons nothing is absorbed between the two.", "The transition across r²SCAN+U+rVV10's least direct gap, at the zone-boundary point k = (0, 0, 1.5), is forbidden or nearly so: its Kane energy 2|p|²/m is under 0.01 eV. The first transition at that point whose mean Kane energy is 1 eV or more lies 0.58 eV higher.", "The polarisations' onsets lie close together: their spread, from where one reaches 1 per μm to where all do, is 0.04 eV.", "Up to 9 eV, the mean ε₂, smoothed, has peaks of 8.3 at 2.4 eV, 4.9 at 3.6 eV and 5.6 at 4.6 eV.", "Light of 589 nm lies above the direct gap, so the index there is the real part of a complex one, which we haven't tested and which can change fast with the wavelength. The mean index doesn't rise from 656 nm to 486, where it is 3.02 and 2.67, so it has no Abbe number.", "Sunlight (AM1.5G) offers 19.3 mA/cm² above the band gap of 1.81 eV, of which a film 500 nm thick on a mirror, with no reflection at its front, absorbs 14.2 by direct transitions. With only the radiative loss of a perfect absorber with that gap, a film's efficiency would be 19.7%.", "Spin–orbit coupling, which is left out, narrows the band gap by an estimated 0.37 eV, and may move the onsets by as much. The absorption at 589 nm could then be much stronger. A solar cell's efficiency could be far from this one."]}, "run_times": {"this_property": ["HSE06 single point with band energies (8 atoms, 3×3×3 k-mesh, bands at 3 k-points, spin-polarised): 30 s on 16 vCPUs (AMD EPYC).", "r²SCAN+U+rVV10 single point with independent-particle optics, 2 runs (8 atoms, 196 k-points, spin-polarised): 33 s (1 k-point for the optics, 24 empty bands) and 4.6 min (58 empty bands) on 16 vCPUs (AMD EPYC).", "Together these used 91 vCPU-minutes."]}}